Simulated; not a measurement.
{"formula": "Hf3Pd4Ge2Si2", "space_group": "Immm", "property": "optical response and colour of a metal", "method": {"name": "r²SCAN", "program": "dft", "known_error": "In our tests on 21 metals, its reflectance near 633 nm missed the measured one by 4 percentage points in the median, but by 19 to 28 in copper, TiN and AuAl₂, and in an earlier test by 38 in VN."}, "notes": ["The spectrum is that of independent particles, without local fields or spin–orbit coupling. The free electrons' damping isn't calculated, but taken as 0.1 eV. The transitions between bands are smeared by 0.1 eV, and their lifetimes, which would smooth peaks and dips, are left out.", "A reflectance is a flat surface's at normal incidence, and the colour is that of its mirror reflection in daylight. They and ε are means over polarisations. The film is free-standing and has that mean ε, and the sunlight is AM1.5G. The sphere is far smaller than the wavelength, and a value for a range is a mean over photon energy.", "The lowest plasmon is taken as the first energy at which ε₁ rises through zero with an ε₂ under 2, or under 5 if that zero is sharp. The strongest peak of energy loss can lie far higher. Over 8 eV ε₁ often grazes zero, so the plasmon can be many eV wide, and another zero could have counted. Its energy hasn't been tested against measurement."], "structure": {"cell": {"a": 3.981, "b": 6.797, "c": 13.224}, "sites": [["Hf", "2a", 0, 0, 0], ["Hf", "4j", 0.5, 0, 0.3767], ["Pd", "8l", 0, 0.2967, 0.3219], ["Ge", "4h", 0, 0.1946, 0.5], ["Si", "4i", 0, 0, 0.2134]], "relaxed_in": "r²SCAN", "starting_structure": "a calculated one from the Open Quantum Materials Database"}, "values": {"unscreened_plasma_energy_of_free_electrons_eV": 1.86, "least_unscreened_plasma_energy_over_polarisations_eV": 1.15, "polarisation_of_plasmon_and_onset": "along a", "lowest_plasmon_eV": 18.23, "interband_onset_eV": null, "reflectance_percent": {"450 nm": 50, "550 nm": 47, "633 nm": 50, "650 nm": 50}, "permittivity_at_633_nm": {"ε1": 6.0, "ε2": 20}, "interband_ε2": {"0.5 eV": 56, "0.75 eV": 36, "1 eV": 30, "1.25 eV": 24, "1.5 eV": 25, "2 eV": 20, "3 eV": 15, "5 eV": 9.9}, "colour_CIELAB": {"L*": 75, "a*": 2, "b*": -2, "C*": 2}, "sunlight_absorbed_by_an_opaque_piece_percent": 48, "daylight_through_a_10_nm_film_percent": 24, "width_of_hyperbolic_range_eV": 0.0, "absorption_of_a_small_sphere_in_water_um2_per_um3": {"400 to 700 nm": 12, "700 to 1350 nm": 4.5}, "mean_interband_ε2_from_800_to_2500_nm": 32}, "ground_state": {"method": "r²SCAN", "program": "dft", "energy_above_hull_meV_per_atom": 53, "magnetic_order": "none"}, "notes_on_the_results": {"notes": ["The free electrons' plasma energy is 1.86 eV (2.4 along a, 1.9 along b and 1.2 along c). The plasmon is given for light polarised along a, where the crystal conducts best. That polarisation's ε₁ first rises through zero at 0.35 eV, but with an ε₂ of 59 that is too damped to count as a plasmon. The lowest zero that is sharp, or has little loss, is the plasmon at 18.23 eV.", "For light polarised along a, the ε₂ of the transitions between bands is already over 1 at 0.3 eV, the lowest energy that is looked at, so no onset is given. A clear window, in which it stays under 1 just above the plasmon, is looked for only where the plasmon lies under 5 eV.", "At 633 nm, depending on the polarisation, it reflects 47% along a, 49% along b and 54% along c, a contrast of 6 points by the unrounded values.", "The absorption of a small sphere of it in water has no strong, clear peak between 0.5 and 5 eV, but rises to 46 μm² per μm³ by 5 eV. The sphere's plasmon needs ε₁ near −3.5 and a small ε₂.", "From 4.02 eV to 5.76 eV, ε₁ is negative for one polarisation and positive for another, and that is the widest of several such stretches. But to count as hyperbolic it has to be larger in size than ε₂ in both, and no such range is 0.05 eV wide. Within that stretch it comes nearest at 5.07 eV, where ε is 1.7 + 9.9i along a, 0.68 + 10i along b and −1.5 + 9.5i along c."]}, "run_times": {"this_property": ["r²SCAN single point with independent-particle optics (11 atoms, 432 k-points, 183 bands, k·p interpolation between the k-points): 3.5 min on 4 vCPUs (AMD EPYC)."]}}